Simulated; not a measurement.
{"property": "hyperfine couplings of a paramagnetic defect, as ESR and ENDOR would see them", "host": "wurtzite GaN", "formula": "GaN", "defect": "Sc on a site of Ga next to an interstitial N", "symbol": "Sc_Ga–N_i", "charge": 1, "spin_S": "1", "method": "Every coupling is calculated by DFT, and not measured, in the plane-wave PAW program VASP 6.6.1 (a patched build), with the tensors as in Szász, Hornos, Marsman and Gali (Phys. Rev. B 88, 075202). Each is under its method's name: the screened hybrid HSE06; DD-PBE0, an unscreened hybrid with a share of 1/ε∞ = 0.184 of exact exchange (with ε∞ from r²SCAN in our DFT code); the meta-GGA r²SCAN; or the GGA PBEsol. With less exact exchange a trapped carrier tends to spread further. The cell has 156 sites, on r²SCAN's lattice from our DFT code, with the Γ point alone, a cutoff of 405 eV and the PAW files Ga_d_GW, N and Sc_sv. The starting structure and the spin came from an earlier search over sites, shapes and spins, in r²SCAN and HSE06 in our DFT code. HSE06 relaxed it at that spin, aiming at forces under 0.05 eV/Å. Each method was then made self-consistent at that one structure and spin, from HSE06's orbitals. To show the one k-point's error, which is probably smaller in the hybrids, PBEsol was also run on a 2×2×2 Monkhorst–Pack mesh. The contact term includes VASP's perturbative term for the core's polarisation at N and Sc, which VASP finds with a GGA's potential in every method. It leaves out the frozen core's polarisation at Ga. The calculation is scalar-relativistic, with no spin–orbit coupling, and so has no g shift and no orbital term. It has no vibrations either. Nuclear spins, moments and abundances are from EasySpin's table, after Stone (IAEA INDC(NDS)-0658 and 0650).", "lab_check": "For nuclei other than transition-metal guests' own, the method passed its check against 73 measured couplings of 45 centres: HSE06's median error in a coupling's size was 7%, with 65 within 30%. DD-PBE0's was 7%, r²SCAN's 10% and PBEsol's 19%. HSE06's median error in 16 measured quadrupole couplings' sizes was 8%, and 58 of 71 centres had the point group of their source's model. Signs weren't checked, and many of the measured values were read from abstracts or from others' tables. Another 8 measured centres have no finished calculation.", "known_error": "In tests in HSE06 on a few centres, the largest coupling of the atom with the most spin changed by up to 7% in a cell twice as large (5 centres, in SiC, AlN, Si₃N₄ and HfO₂), by up to 3% with a higher cutoff and finer grids (9 centres), and by under 1% when relaxed further (10). In the first two of those tests, weaker couplings changed by up to 11% and 6%. All of those were at the Γ point. For five more centres in smaller cells of InGaZnO₄, In₂O₃ and ZnO, three of them at a mean-value point, the higher cutoff and finer grids changed none by over 4%. In narrower gaps the spin reaches further, and the errors are larger: for Se⁺ in Si, in PBEsol, 512 sites on a mesh changed the nearest Si's coupling by about 20%, and a weaker one by over a factor of two. Each PAW file was tested on a few small radicals or free ions, against all-electron X2C in PySCF in the same functional, with the coupling's operator by our own code. Each isotope below has VASP's error in a for the worst test with s-like spin, and for the worst with pure p or d spin, whose a comes from polarisation alone, where there was such a test. Those errors are percentages of the all-electron HSE06 value, and a positive one lies on the side away from zero. With p or d spin, much of r²SCAN's and PBEsol's difference from HSE06 in a is this error in the core's treatment, so b and the atoms' spins compare the functionals more fairly. The field gradients weren't tested in that way. Quadrupole couplings of B, Zn, Ga, Ge and In may be somewhat off. Searching 61 defects again, with three times the random moves, found a lower state at 7 of their 183 stable charges (4%).", "definitions": "Couplings are for H = S·A·I, with the state's whole spin S, and include the sign of the isotope's magnetic moment. The isotropic part a is the contact term. The axial part b is half of the dipolar principal value of largest size, so an axial tensor has a + 2b along its axis and a − b across it. At g = 2, 28.0 MHz splits a line by 1 mT. Vzz is the electric field gradient's principal value of largest size, and η is |Vxx − Vyy|/|Vzz|. In the methods other than HSE06, b and Vzz are from the principal values whose axes lie nearest to HSE06's. An atom's spin is the net spin, in electrons, of all the space that is nearer to it than to any other atom, so a vacancy's is shared among its neighbours. The parts by angular momentum are those within its PAW sphere, which misses much of a diffuse orbital and can take in some of a neighbour's. Places are in Å from the defect's middle. They and the axes are in the Cartesian frame of the primitive cell below. A small v is a vacancy.", "notes": ["Another state, with S = 0, was relaxed too, and in HSE06 lies 0.20 eV above this one."], "structure_in_HSE06": {"in_words": "One Sc lies 0.47 Å from a 4-fold site of Ga, with 6 N at 2.03 to 2.64 Å. One N lies 0.71 Å from a 4-fold site of N, with 1 N at 1.26 Å, 1 Ga at 1.93 Å and 1 Sc at 2.12 Å. Those two atoms are 2.12 Å apart. Of the host's other atoms, these have drawn apart: Ga–N from 1.95 to 2.83 Å.", "atoms_as_element_x_y_z_spin": ["N 0.50 -0.29 0.53 0.86", "Sc 0.01 -0.01 -1.52 0.06", "N -0.51 0.29 1.00 0.73", "Ga 1.88 -1.09 1.60 0.04", "N -0.03 2.01 -1.74 0.01", "N -1.76 -0.98 -1.75 0.01", "N 1.77 -1.02 -1.80 0.01", "N -0.01 0.01 -4.16 0.00", "Ga -0.09 2.13 1.62 0.04", "Ga -1.89 -0.98 1.62 0.04"]}, "spin_on_all_atoms_by_element": {"HSE06": {"Ga": 0.13, "N": 1.81, "Sc": 0.06}, "DD-PBE0": {"Ga": 0.14, "N": 1.8, "Sc": 0.06}, "r²SCAN": {"Ga": 0.14, "N": 1.8, "Sc": 0.06}, "PBEsol": {"Ga": 0.17, "N": 1.75, "Sc": 0.08}, "PBEsol on the mesh": {"Ga": 0.17, "N": 1.75, "Sc": 0.08}}, "isotopes": {"¹⁴N": {"I": "1", "γ/2π_MHz/T": 3.078, "Q_barn": 0.02044, "natural_abundance_percent": 99.632, "tests_on_radicals": {"with s-like spin": {"all_electron_a_in_HSE06_MHz": 127, "VASP's_error_percent": {"HSE06": 2, "r²SCAN": 13, "PBEsol": 5}}, "with pure p spin": {"all_electron_a_in_HSE06_MHz": 26.2, "VASP's_error_percent": {"HSE06": 6, "r²SCAN": 67, "PBEsol": 22}}, "VASP's_error_in_b_in_HSE06_percent": 3}}, "⁴⁵Sc": {"I": "7/2", "γ/2π_MHz/T": 10.359, "Q_barn": -0.22, "natural_abundance_percent": 100.0, "tests_on_radicals": {"with pure d spin": {"all_electron_a_in_HSE06_MHz": -230, "VASP's_error_percent": {"HSE06": 3, "r²SCAN": -24, "PBEsol": 4}}, "with s-like spin": {"all_electron_a_in_HSE06_MHz": 1569, "VASP's_error_percent": {"HSE06": -4, "r²SCAN": 1, "PBEsol": -4}}, "VASP's_error_in_b_in_HSE06_percent": 13}}, "⁶⁹Ga": {"I": "3/2", "γ/2π_MHz/T": 10.248, "Q_barn": 0.171, "natural_abundance_percent": 60.108, "tests_on_radicals": {"with s-like spin": {"all_electron_a_in_HSE06_MHz": 1783, "VASP's_error_percent": {"HSE06": -1, "r²SCAN": -3, "PBEsol": 0}}, "with pure p spin": {"all_electron_a_in_HSE06_MHz": -310, "VASP's_error_percent": {"HSE06": 22, "r²SCAN": 31, "PBEsol": 5}}, "VASP's_error_in_b_in_HSE06_percent": -2}}}, "about_the_shells": "No symmetry was imposed on the runs. The approximate point group has those of the crystal's operations that keep the nearby atoms within 0.07 Å (0.2 Å in a flexible network, if its bonds match), and the main spins and their couplings within 15%, in HSE06 or on a mesh if one was run. Spins and tensors are averaged over it, since the supercell and its k-point often have less symmetry than the defect. Where they split like nuclei by more than that, the group found is too low. A shell is the nuclei of one element that lie about as far from the defect's middle and whose principal values match within about 5% of the largest, by symmetry or by chance. Its values are their mean, and its place, neighbours and axis are those of one of them. Only the defect's own atoms, those with the most spin and the most strongly coupled are given, and none that lies nearly as close to the defect's image in the next cell. The values are for one frozen structure, whose spin can be gathered on fewer atoms than ESR finds. A real centre that hops or tunnels between like distortions shows their average, and one on another of the host's sites may differ.", "approximate_point_group": "Cs", "shells": [{"nucleus": "¹⁴N", "count": 1, "role": "the defect's own and the one with the most spin in HSE06", "place_Å": "0.50 -0.29 0.53", "neighbours": "1 N at 1.26 Å, 1 Ga at 1.93 Å and 1 Sc at 2.12 Å", "spin_on_each_atom": {"HSE06": 0.859, "DD-PBE0": 0.844, "r²SCAN": 0.833, "PBEsol": 0.78, "PBEsol on the mesh": 0.782}, "spin_in_its_sphere_in_HSE06": {"s": 0.018, "p": 0.568}, "isotropic_a_MHz": {"HSE06": 11.7, "DD-PBE0": 9.88, "r²SCAN": 22.6, "PBEsol": 6.36, "PBEsol on the mesh": 6.33}, "core's_part_of_a_in_HSE06_MHz": -23.0, "axial_b_MHz": {"HSE06": -12.0, "DD-PBE0": -11.7, "r²SCAN": -11.8, "PBEsol": -10.4, "PBEsol on the mesh": -10.4}, "principal_values_in_HSE06_MHz": [34.3, 13.0, -12.2], "quadrupole_coupling_eQVzz/h_MHz": {"HSE06": -0.83, "DD-PBE0": -0.77, "r²SCAN": -0.81, "PBEsol": -0.54, "PBEsol on the mesh": -0.55}, "η_in_HSE06": 0.47}, {"nucleus": "¹⁴N", "count": 1, "role": "the defect's own", "place_Å": "-0.51 0.29 1.00", "from_the_nearest_atom_with_the_most_spin_Å": 1.26, "neighbours": "1 N at 1.26 Å, 2 Ga at 1.98 Å and 1 Sc at 2.59 Å", "spin_on_each_atom": {"HSE06": 0.731, "DD-PBE0": 0.72, "r²SCAN": 0.71, "PBEsol": 0.668, "PBEsol on the mesh": 0.668}, "spin_in_its_sphere_in_HSE06": {"s": 0.016, "p": 0.481}, "isotropic_a_MHz": {"HSE06": 11.2, "DD-PBE0": 9.68, "r²SCAN": 21.2, "PBEsol": 6.74, "PBEsol on the mesh": 6.75}, "core's_part_of_a_in_HSE06_MHz": -19.7, "axial_b_MHz": {"HSE06": 10.3, "DD-PBE0": 9.91, "r²SCAN": 9.97, "PBEsol": 8.4, "PBEsol on the mesh": 8.42}, "principal_values_in_HSE06_MHz": [31.7, 11.0, -9.11], "quadrupole_coupling_eQVzz/h_MHz": {"HSE06": 0.62, "DD-PBE0": 0.61, "r²SCAN": 0.68, "PBEsol": 0.55, "PBEsol on the mesh": 0.53}, "η_in_HSE06": 0.25}, {"nucleus": "⁴⁵Sc", "count": 1, "role": "the defect's own", "place_Å": "0.01 -0.01 -1.52", "from_the_nearest_atom_with_the_most_spin_Å": 2.12, "neighbours": "6 N at 2.03 to 2.64 Å", "spin_on_each_atom": {"HSE06": 0.057, "DD-PBE0": 0.061, "r²SCAN": 0.062, "PBEsol": 0.078, "PBEsol on the mesh": 0.078}, "spin_in_its_sphere_in_HSE06": {"s": 0.004, "p": 0.006, "d": 0.052}, "isotropic_a_MHz": {"HSE06": 20.0, "DD-PBE0": 21.5, "r²SCAN": 23.2, "PBEsol": 25.2, "PBEsol on the mesh": 24.8}, "core's_part_of_a_in_HSE06_MHz": -3.37, "axial_b_MHz": {"HSE06": 3.13, "DD-PBE0": 3.15, "r²SCAN": 3.02, "PBEsol": 3.03, "PBEsol on the mesh": 3.07}, "principal_values_in_HSE06_MHz": [26.2, 17.5, 16.2], "axis_of_b_in_HSE06": "0.52 -0.30 0.80", "quadrupole_coupling_eQVzz/h_MHz": {"HSE06": -41.3, "DD-PBE0": -41.4, "r²SCAN": -40.9, "PBEsol": -41.6, "PBEsol on the mesh": -41.6}, "η_in_HSE06": 0.29}, {"nucleus": "⁶⁹Ga", "count": 2, "place_Å": "-0.09 2.13 1.62", "from_the_nearest_atom_with_the_most_spin_Å": 2.71, "neighbours": "4 N at 1.90 to 1.98 Å", "spin_on_each_atom": {"HSE06": 0.036, "DD-PBE0": 0.037, "r²SCAN": 0.036, "PBEsol": 0.04, "PBEsol on the mesh": 0.041}, "spin_in_its_sphere_in_HSE06": {"s": 0.007, "p": 0.028, "d": 0.012}, "isotropic_a_MHz": {"HSE06": 55.4, "DD-PBE0": 57.1, "r²SCAN": 63.5, "PBEsol": 67.3, "PBEsol on the mesh": 71.9}, "axial_b_MHz": {"HSE06": 11.6, "DD-PBE0": 11.9, "r²SCAN": 11.6, "PBEsol": 12.3, "PBEsol on the mesh": 12.2}, "principal_values_in_HSE06_MHz": [78.6, 43.9, 43.7], "axis_of_b_in_HSE06": "0.09 0.93 0.35", "quadrupole_coupling_eQVzz/h_MHz": {"HSE06": 46.6, "DD-PBE0": 46.3, "r²SCAN": 45.0, "PBEsol": 44.4, "PBEsol on the mesh": 44.3}, "η_in_HSE06": 0.2}, {"nucleus": "⁶⁹Ga", "count": 1, "place_Å": "1.88 -1.09 1.60", "from_the_nearest_atom_with_the_most_spin_Å": 1.93, "neighbours": "4 N at 1.90 to 1.93 Å", "spin_on_each_atom": {"HSE06": 0.039, "DD-PBE0": 0.04, "r²SCAN": 0.038, "PBEsol": 0.043, "PBEsol on the mesh": 0.044}, "spin_in_its_sphere_in_HSE06": {"s": 0.005, "p": 0.032, "d": 0.014}, "isotropic_a_MHz": {"HSE06": 39.4, "DD-PBE0": 41.0, "r²SCAN": 45.0, "PBEsol": 52.0, "PBEsol on the mesh": 52.7}, "axial_b_MHz": {"HSE06": 13.7, "DD-PBE0": 14.0, "r²SCAN": 13.7, "PBEsol": 14.3, "PBEsol on the mesh": 14.4}, "principal_values_in_HSE06_MHz": [66.8, 26.0, 25.4], "axis_of_b_in_HSE06": "0.80 -0.46 0.37", "quadrupole_coupling_eQVzz/h_MHz": {"HSE06": 42.2, "DD-PBE0": 41.6, "r²SCAN": 40.2, "PBEsol": 38.9, "PBEsol on the mesh": 38.9}, "η_in_HSE06": 0.21}, {"nucleus": "⁶⁹Ga", "count": 2, "place_Å": "4.85 -0.92 1.54", "from_the_nearest_atom_with_the_most_spin_Å": 4.51, "neighbours": "4 N at 1.92 to 1.96 Å", "spin_on_each_atom": {"HSE06": 0.003, "DD-PBE0": 0.003, "r²SCAN": 0.004, "PBEsol": 0.005, "PBEsol on the mesh": 0.005}, "spin_in_its_sphere_in_HSE06": {"s": 0.001, "p": 0.002, "d": 0.001}, "isotropic_a_MHz": {"HSE06": 5.94, "DD-PBE0": 6.6, "r²SCAN": 7.49, "PBEsol": 9.41, "PBEsol on the mesh": 8.95}, "axial_b_MHz": {"HSE06": 0.91, "DD-PBE0": 0.98, "r²SCAN": 1.09, "PBEsol": 1.24, "PBEsol on the mesh": 1.25}, "principal_values_in_HSE06_MHz": [7.76, 5.13, 4.91], "axis_of_b_in_HSE06": "0.77 -0.51 0.38", "quadrupole_coupling_eQVzz/h_MHz": {"HSE06": -6.93, "DD-PBE0": -6.87, "r²SCAN": -6.75, "PBEsol": -6.61, "PBEsol on the mesh": -6.62}, "η_in_HSE06": 0.35}, {"nucleus": "⁶⁹Ga", "count": 1, "place_Å": "-0.03 0.02 4.09", "from_the_nearest_atom_with_the_most_spin_Å": 3.62, "neighbours": "4 N at 1.95 to 1.96 Å", "spin_on_each_atom": {"HSE06": 0.0, "DD-PBE0": 0.0, "r²SCAN": 0.0, "PBEsol": 0.001, "PBEsol on the mesh": 0.001}, "spin_in_its_sphere_in_HSE06": {"s": -0.001, "p": -0.001}, "isotropic_a_MHz": {"HSE06": -5.83, "DD-PBE0": -5.75, "r²SCAN": -5.74, "PBEsol": -5.81, "PBEsol on the mesh": -5.83}, "axial_b_MHz": {"HSE06": 0.44, "DD-PBE0": 0.43, "r²SCAN": 0.45, "PBEsol": 0.43, "PBEsol on the mesh": 0.43}, "principal_values_in_HSE06_MHz": [-6.28, -6.26, -4.95], "axis_of_b_in_HSE06": "-0.21 0.12 0.97", "quadrupole_coupling_eQVzz/h_MHz": {"HSE06": 1.66, "DD-PBE0": 1.66, "r²SCAN": 1.59, "PBEsol": 1.63, "PBEsol on the mesh": 1.63}, "η_in_HSE06": 0.42}, {"nucleus": "¹⁴N", "count": 2, "place_Å": "3.28 0.00 0.89", "from_the_nearest_atom_with_the_most_spin_Å": 2.82, "neighbours": "4 Ga at 1.90 to 1.96 Å", "spin_on_each_atom": {"HSE06": 0.03, "DD-PBE0": 0.031, "r²SCAN": 0.034, "PBEsol": 0.037, "PBEsol on the mesh": 0.037}, "spin_in_its_sphere_in_HSE06": {"s": 0.003, "p": 0.021}, "isotropic_a_MHz": {"HSE06": 3.52, "DD-PBE0": 3.55, "r²SCAN": 4.11, "PBEsol": 3.8, "PBEsol on the mesh": 3.85}, "core's_part_of_a_in_HSE06_MHz": -0.72, "axial_b_MHz": {"HSE06": 0.88, "DD-PBE0": 0.91, "r²SCAN": 0.99, "PBEsol": 1.01, "PBEsol on the mesh": 1.01}, "principal_values_in_HSE06_MHz": [5.29, 2.66, 2.63], "axis_of_b_in_HSE06": "1.00 0.06 0.01", "quadrupole_coupling_eQVzz/h_MHz": {"HSE06": -0.6, "DD-PBE0": -0.59, "r²SCAN": -0.57, "PBEsol": -0.52, "PBEsol on the mesh": -0.52}, "η_in_HSE06": 0.9}], "zero_field_splitting": {"about": "It's for H = D(Sz² − S(S+1)/3) + E(Sx² − Sy²), and has only the electrons' magnetic dipole interaction, in one spin-polarised determinant. That leaves out spin–orbit coupling, which matters beside heavier atoms, or where two spins share one atom or a diatomic. It isn't corrected for spin contamination, which can change it by tens of per cent. A D or an E under about 150 MHz can be wholly the supercell's, and where E is near D/3, D's sign means little. Unless symmetry makes it zero, a small E beside a large D is rough, and is given only as a bound. It missed its check against 8 measured centres in diamond, SiC and h-BN: HSE06's median error in D's size was 42%, with 6 too large, and PBEsol's was 23%.", "D_MHz": {"HSE06": 18693, "DD-PBE0": 17985, "r²SCAN": 18523, "PBEsol": 14809}, "size_of_E_MHz": {"HSE06": "under 280", "DD-PBE0": "under 250", "r²SCAN": "under 270", "PBEsol": "under 160"}, "axis_in_HSE06": "0.80 -0.46 -0.38"}, "agreement_between_methods": {"about": "Each is against HSE06. The overlap is 1 − Σ|s − s′|/Σ(|s| + |s′|) over all atoms, and is 1 where their spins are the same. The counts and the mean are over the shells above that have a principal value of 5 MHz or more in HSE06, and the mean is of the changes' sizes, in the principal value whose axis lies nearest to that of HSE06's largest.", "DD-PBE0": {"overlap_of_the_atoms'_spins": 0.99, "shells_with_the_same_sign_of_a": "8 of 8", "same_strongest_shell": true, "mean_change_in_the_largest_principal_value_percent": 5}, "r²SCAN": {"overlap_of_the_atoms'_spins": 0.98, "shells_with_the_same_sign_of_a": "8 of 8", "same_strongest_shell": true, "mean_change_in_the_largest_principal_value_percent": 16}, "PBEsol": {"overlap_of_the_atoms'_spins": 0.93, "shells_with_the_same_sign_of_a": "8 of 8", "same_strongest_shell": true, "mean_change_in_the_largest_principal_value_percent": 22}}, "host_crystal": {"space_group": "P6_3mc", "primitive_cell_Å": ["3.1839 0.0000 0.0000", "-1.5920 2.7574 0.0000", "0.0000 0.0000 5.1846"], "supercell_matrix": [[3, -1, 1], [-2, -3, 2], [1, -2, -2]], "nearest_image_Å": 12.6}, "run_times": ["a rough start in PBEsol or PBEsol+U, an HSE06 relaxation, and the couplings in HSE06 and then in the three other methods, and in PBEsol on a mesh, in VASP (157 atoms): 11,307 s on 32 vCPUs (AMD EPYC).", "a rough start in PBEsol or PBEsol+U and an HSE06 relaxation of the other state, in VASP (157 atoms): 5,312 s on 32 vCPUs (Intel Xeon)."]}